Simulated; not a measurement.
{"material": "amorphous SiO₂/largely crystalline HfO₂ with an oxide layer of 75% Al and 25% Ac", "family": "dipole layers between amorphous silica and largely crystalline hafnia", "design": {"dopant": "Ac", "codopant": "Al", "share": 75}, "added_cations_1e14_per_cm2": {"Ac": 1.81, "Al": 5.44}, "method": "Learned potentials made this structure. NEP89 quenched the two films, and PET-MAD relaxed them, and then, with every mass set to 25 u, melted the middle of the stack at 5000 K, held it at 3200 K for 4.5 ps, cooled it to 1400 K in 9 ps and then to 100 K, and relaxed it. r²SCAN at 500 eV (PAW, Γ point, dipole correction) then relaxed it for up to 12 steps, towards 0.12 eV/Å. Atoms tagged 0 stayed where the potentials put them, and those tagged 2 moved as one body. The undoped stacks' and crystalline oxides' values were calculated beforehand in the DFT code, with the same PAW files. A threshold shift is the vacuum step of a blank, which is the same stack with a layer of HfO₂, less this stack's.", "check_against_measurements": "This method missed its check: for six elements, differences between mean shifts were 0.32 V off, where 0.25 was allowed and predicting no change gives 0.44. That supports a large change's direction, and not its size. The other quantities are unchecked. No measured shift was compared for Ac. Measured with Al alone, in other stacks: +40 mV for each 10¹⁴/cm² (Suarez-Segovia et al., IEEE Electron Device Letters), and +0.12 V for 0.56 nm of its oxide (Zheng et al., IEEE Transactions on Electron Devices, 2022).", "limits": "There is no silicon channel, gate metal or fixed charge, and the layer was put at the interface by hand. The potentials have no explicit long-range electrostatics. PET-MAD's energies favour large dipoles more than r²SCAN's do, so it probably exaggerates differences between layers. The slab's free faces can set its gap. The melt's height is fixed by an assumed volume for each oxide, which the added thickness mostly repeats.", "note": "This is one small glass. Its step scatters from glass to glass by 0.6 to 1.2 V, depending on the layer, so only the mean of many is a prediction. A state's shares are as the DFT code divides it among the atoms, and another division would give other shares.", "zero_of_the_shifts": "The blank only adds HfO₂ to HfO₂, which should shift nothing, yet its vacuum step lies 0.26 ± 0.05 V from that of the stack with no layer, for an unknown cause. So the zero of these shifts is unsure by about that much, and those from the blank were mostly more negative than the measured ones. This layer's mean shift is negative from the blank and positive from the stack with no layer, so the calculation doesn't show which way it moves a threshold.", "threshold_shift_of_all_cells_V": {"mean": -0.082, "standard_error": 0.082, "cells": 128, "mean_from_the_stack_with_no_layer": 0.183}, "r2SCAN": {"vacuum_step_hafnia_less_silica_eV": -0.281, "slab_gap_eV": 4.244, "highest_filled_state_shares": {"Si": 0.0, "O": 0.95, "Hf": 0.05, "Al": 0.0, "Ac": 0.0}, "lowest_empty_state_shares": {"Si": 0.23, "O": 0.68, "Hf": 0.01, "Al": 0.06, "Ac": 0.02}, "threshold_shift_V": -1.74, "largest_force_left_eV_per_angstrom": 0.105, "dopants": {"Ac": {"effective_coordination_number": 5.79, "oxygen_bond_angstrom": 2.558, "share_of_its_oxygens_on_Si": 0.42, "share_of_its_oxygens_on_Hf": 0.5}, "Al": {"effective_coordination_number": 3.8, "oxygen_bond_angstrom": 1.749, "share_of_its_oxygens_on_Si": 0.53, "share_of_its_oxygens_on_Hf": 0.37}}, "Si_O_Si_bridges": 41, "oxygens_on_one_Si": 14, "O_O_bonds": 0}, "structure_from_the_learned_potentials": {"cell_angstrom": [10.5, 10.5, 29.0], "elements": "Si O O Si O O Si O O O O O O O O O O O Si Si O Si O O O O Si Si O O Si O O Si Si O Si O Si Si O O O O Si Si O O O O O O O Si Si O O O Si Si Si O O Si O O O Si O O O Si O Hf Hf O Hf O O O Hf O O Hf O O O O O O Hf Hf Hf O O O O Hf O Hf Hf O O Hf Hf O O Hf O Hf Hf O Hf O Hf O Hf O O O O O Hf O O Hf O O O Hf O O O O O O O O O O O Hf O Hf O O Al Al O O Al Ac Al O O O Ac Al O O O O O Al", "tags": "11011001011100100110111101100100010001010000011110010010001101101000101011122212211221222112121122221112122112222112111122112212112121122122111211111111111111111111", "positions_angstrom": [[3.198, 8.141, 10.492], [3.681, 6.626, 9.97], [6.627, 9.704, 5.527], [9.14, 0.321, 10.605], [8.406, 6.767, 12.054], [6.718, 4.893, 7.721], [4.509, 2.993, 8.434], [5.87, 2.955, 9.326], [7.6, 8.615, 7.819], [10.402, 9.782, 10.617], [0.734, 2.682, 13.15], [3.629, 7.84, 12.06], [5.556, 5.339, 5.384], [1.045, 4.351, 6.044], [3.911, 9.49, 9.904], [8.348, 3.036, 8.384], [1.243, 9.675, 5.658], [7.618, 4.863, 10.187], [0.942, 6.083, 14.052], [0.204, 8.68, 6.434], [2.888, 0.974, 13.231], [6.057, 8.773, 16.434], [0.595, 0.05, 13.096], [9.368, 7.663, 9.623], [4.457, 6.346, 7.503], [8.748, 0.898, 12.035], [0.024, 4.007, 12.431], [7.862, 9.688, 6.604], [9.864, 2.401, 6.347], [10.44, 3.753, 10.832], [4.021, 10.445, 8.543], [7.293, 3.114, 5.936], [2.915, 6.08, 5.41], [0.453, 2.514, 9.885], [3.371, 5.82, 8.566], [4.822, 3.277, 6.854], [7.117, 3.914, 8.964], [7.921, 9.946, 9.97], [1.555, 5.878, 6.3], [7.253, 6.218, 11.042], [3.652, 4.265, 8.983], [3.831, 10.454, 5.423], [1.917, 5.953, 7.881], [3.85, 1.557, 8.633], [6.113, 4.17, 6.382], [1.452, 1.285, 12.524], [6.85, 7.444, 10.034], [5.922, 5.88, 11.841], [5.91, 9.581, 15.049], [1.891, 1.73, 6.276], [5.171, 9.845, 7.562], [1.518, 1.702, 10.905], [8.015, 0.734, 7.092], [0.844, 2.901, 6.781], [8.754, 7.462, 13.524], [9.223, 9.119, 5.926], [2.683, 10.059, 7.708], [0.941, 3.118, 8.394], [0.209, 8.581, 9.608], [7.928, 8.43, 9.371], [2.395, 0.167, 6.221], [1.046, 5.286, 12.632], [8.6, 9.05, 13.59], [8.362, 2.306, 6.913], [1.628, 8.041, 10.173], [4.749, 7.971, 5.504], [0.517, 7.113, 6.043], [4.431, 6.442, 5.889], [6.498, 4.1, 14.723], [0.293, 8.938, 8.041], [9.756, 1.467, 9.626], [5.069, 9.499, 5.963], [10.13, 5.708, 17.944], [6.501, 2.143, 19.462], [10.464, 2.817, 15.438], [3.628, 9.172, 21.797], [4.746, 7.423, 22.086], [6.111, 0.42, 23.558], [5.01, 7.59, 19.882], [3.627, 5.677, 21.797], [4.744, 0.422, 22.083], [2.197, 4.059, 19.448], [5.7, 9.813, 17.706], [7.409, 9.166, 23.187], [3.628, 2.174, 21.796], [10.164, 7.389, 19.965], [8.879, 5.669, 21.798], [6.155, 2.166, 21.6], [8.554, 0.416, 23.608], [8.789, 3.946, 15.986], [8.902, 7.358, 18.087], [2.161, 9.17, 23.19], [0.996, 5.707, 19.428], [3.304, 3.924, 23.61], [3.757, 4.387, 16.13], [4.978, 3.749, 19.93], [8.553, 3.915, 23.607], [4.743, 3.925, 22.084], [8.558, 7.418, 23.614], [7.406, 2.166, 23.184], [3.901, 0.434, 18.01], [0.854, 4.888, 15.215], [2.757, 9.306, 18.354], [2.158, 2.172, 23.186], [3.68, 7.367, 18.378], [0.862, 3.923, 23.56], [8.88, 9.166, 21.797], [0.929, 9.024, 19.401], [4.803, 5.616, 18.279], [9.998, 7.418, 22.089], [9.994, 3.918, 22.084], [0.909, 9.161, 21.606], [7.409, 5.667, 23.187], [1.806, 2.297, 15.603], [6.52, 9.354, 19.61], [3.31, 7.425, 23.616], [0.889, 2.305, 19.361], [10.33, 8.731, 17.817], [3.521, 0.235, 15.994], [4.931, 0.387, 19.892], [6.157, 9.164, 21.602], [6.116, 7.418, 23.56], [3.82, 3.793, 18.261], [2.638, 1.864, 18.475], [6.112, 3.921, 23.558], [2.158, 5.673, 23.189], [0.264, 0.429, 19.815], [0.905, 2.166, 21.602], [7.491, 3.941, 19.744], [8.831, 3.998, 18.121], [6.156, 5.668, 21.601], [2.295, 6.006, 17.631], [0.906, 5.666, 21.604], [10.165, 3.925, 19.9], [10.485, 2.724, 17.558], [3.304, 0.424, 23.608], [8.878, 2.165, 21.794], [4.667, 7.837, 16.494], [0.867, 7.417, 23.565], [0.863, 0.422, 23.559], [7.583, 0.432, 19.765], [6.402, 5.703, 19.488], [7.535, 7.567, 19.59], [9.994, 0.417, 22.084], [10.347, 7.218, 13.879], [7.955, 6.566, 14.596], [9.377, 0.109, 13.477], [3.182, 1.596, 14.891], [7.498, 8.271, 16.9], [9.24, 4.207, 13.393], [4.754, 4.119, 14.626], [6.87, 1.748, 15.67], [4.302, 6.144, 12.16], [7.705, 2.303, 17.812], [5.116, 2.199, 17.787], [7.61, 5.646, 17.876], [3.582, 8.939, 14.449], [8.057, 4.841, 14.636], [3.927, 5.138, 13.47], [4.696, 2.362, 14.643], [9.208, 1.289, 14.833], [2.204, 7.319, 19.767], [2.249, 6.812, 14.766], [2.387, 5.456, 15.988]]}, "structure_after_r2SCAN": {"cell_angstrom": [10.5, 10.5, 29.0], "elements": "Si O O Si O O Si O O O O O O O O O O O Si Si O Si O O O O Si Si O O Si O O Si Si O Si O Si Si O O O O Si Si O O O O O O O Si Si O O O Si Si Si O O Si O O O Si O O O Si O Hf Hf O Hf O O O Hf O O Hf O O O O O O Hf Hf Hf O O O O Hf O Hf Hf O O Hf Hf O O Hf O Hf Hf O Hf O Hf O Hf O O O O O Hf O O Hf O O O Hf O O O O O O O O O O O Hf O Hf O O Al Al O O Al Ac Al O O O Ac Al O O O O O Al", "tags": "11011001011100100110111101100100010001010000011110010010001101101000101011122212211221222112121122221112122112222112111122112212112121122122111211111111111111111111", "positions_angstrom": [[3.167, 8.168, 10.452], [3.661, 6.625, 9.97], [6.627, 9.704, 5.527], [9.14, 0.306, 10.533], [8.277, 6.91, 11.968], [6.718, 4.893, 7.721], [4.509, 2.993, 8.434], [5.877, 2.94, 9.303], [7.6, 8.615, 7.819], [10.385, 9.746, 10.625], [0.575, 2.832, 13.002], [3.577, 7.892, 11.994], [5.556, 5.339, 5.384], [1.045, 4.351, 6.044], [3.904, 9.505, 9.888], [8.348, 3.036, 8.384], [1.243, 9.675, 5.658], [7.548, 4.872, 10.201], [0.84, 6.266, 13.733], [0.204, 8.68, 6.434], [2.804, 1.215, 13.108], [5.803, 9.128, 16.197], [0.559, 0.184, 13.078], [9.345, 7.635, 9.594], [4.457, 6.346, 7.503], [8.791, 1.034, 11.895], [-0.16, 4.117, 12.244], [7.862, 9.688, 6.604], [9.864, 2.401, 6.347], [10.23, 3.73, 10.674], [4.021, 10.445, 8.543], [7.293, 3.114, 5.936], [2.915, 6.08, 5.41], [0.357, 2.498, 9.811], [3.371, 5.82, 8.566], [4.822, 3.277, 6.854], [7.117, 3.914, 8.964], [7.899, 9.902, 9.992], [1.555, 5.878, 6.3], [7.152, 6.25, 11.01], [3.652, 4.265, 8.983], [3.831, 10.454, 5.423], [1.917, 5.953, 7.881], [3.85, 1.557, 8.633], [6.113, 4.17, 6.382], [1.344, 1.448, 12.454], [6.774, 7.415, 9.925], [5.831, 5.972, 11.832], [5.673, 9.884, 14.784], [1.891, 1.73, 6.276], [5.171, 9.845, 7.562], [1.43, 1.754, 10.829], [8.015, 0.734, 7.092], [0.844, 2.901, 6.781], [8.707, 7.665, 13.382], [9.223, 9.119, 5.926], [2.683, 10.059, 7.708], [0.941, 3.118, 8.394], [0.179, 8.558, 9.599], [7.902, 8.4, 9.366], [2.395, 0.167, 6.221], [0.851, 5.41, 12.341], [8.49, 9.244, 13.444], [8.362, 2.306, 6.913], [1.616, 8.023, 10.106], [4.749, 7.971, 5.504], [0.517, 7.113, 6.043], [4.431, 6.442, 5.889], [6.325, 4.412, 14.482], [0.293, 8.938, 8.041], [9.768, 1.355, 9.449], [5.069, 9.499, 5.963], [9.889, 6.01, 17.652], [6.24, 2.481, 19.222], [10.296, 3.04, 15.278], [3.332, 9.511, 21.522], [4.45, 7.762, 21.811], [5.815, 0.76, 23.283], [4.743, 7.936, 19.612], [3.331, 6.016, 21.523], [4.448, 0.761, 21.808], [1.944, 4.398, 19.198], [5.528, 10.24, 17.428], [7.113, 9.505, 22.912], [3.332, 2.514, 21.521], [9.877, 7.719, 19.67], [8.583, 6.008, 21.523], [5.859, 2.506, 21.325], [8.257, 0.755, 23.334], [8.605, 4.14, 15.768], [8.662, 7.659, 17.79], [1.865, 9.51, 22.916], [0.728, 6.021, 19.153], [3.008, 4.263, 23.335], [3.605, 4.686, 15.888], [4.711, 4.087, 19.674], [8.257, 4.254, 23.333], [4.447, 4.264, 21.809], [8.262, 7.757, 23.34], [7.11, 2.505, 22.909], [3.658, 0.75, 17.793], [0.661, 5.14, 14.944], [2.505, 9.64, 18.154], [1.862, 2.512, 22.911], [3.408, 7.674, 18.131], [0.566, 4.262, 23.285], [8.584, 9.505, 21.522], [0.654, 9.354, 19.11], [4.553, 5.948, 18.034], [9.701, 7.757, 21.814], [9.697, 4.257, 21.81], [0.613, 9.5, 21.332], [7.112, 6.006, 22.912], [1.682, 2.655, 15.418], [6.279, 9.689, 19.348], [3.014, 7.764, 23.342], [0.666, 2.622, 19.129], [10.092, 9.044, 17.503], [3.29, 0.517, 15.813], [4.68, 0.711, 19.642], [5.861, 9.503, 21.328], [5.82, 7.757, 23.285], [3.573, 4.111, 18.013], [2.406, 2.19, 18.253], [5.816, 4.26, 23.283], [1.862, 6.012, 22.915], [0.007, 0.75, 19.549], [0.609, 2.505, 21.327], [7.228, 4.285, 19.502], [8.587, 4.299, 17.892], [5.86, 6.007, 21.327], [2.055, 6.29, 17.34], [0.61, 6.006, 21.329], [9.906, 4.249, 19.636], [10.272, 3.001, 17.348], [3.008, 0.763, 23.333], [8.582, 2.504, 21.519], [4.412, 8.215, 16.312], [0.571, 7.756, 23.29], [0.566, 0.762, 23.284], [7.323, 0.762, 19.566], [6.156, 6.049, 19.218], [7.279, 7.898, 19.298], [9.698, 0.756, 21.81], [10.338, 7.484, 13.514], [8.047, 6.773, 14.54], [9.321, 0.274, 13.403], [3.044, 1.894, 14.753], [7.234, 8.588, 16.647], [9.047, 4.356, 13.168], [4.598, 4.332, 14.408], [6.693, 1.96, 15.485], [4.17, 6.166, 11.972], [7.499, 2.589, 17.629], [4.877, 2.53, 17.554], [7.37, 5.944, 17.608], [3.32, 9.262, 14.2], [7.916, 5.05, 14.431], [3.665, 5.068, 13.135], [4.575, 2.595, 14.499], [9.118, 1.467, 14.705], [1.919, 7.63, 19.495], [2.172, 6.965, 14.425], [2.203, 5.696, 15.718]]}, "run_times": ["melt and quench of 2 cells with the learned potential PET-MAD, 64 runs (164 atoms): 2,962 to 7,570 s each on 4 vCPUs (AMD EPYC).", "r²SCAN relaxation, 128 runs (164 atoms): 256 to 1,338 s each on 16 vCPUs (AMD EPYC, Intel Xeon).", "HSE06 single point, 4 runs (164 atoms): 573 to 1,251 s each on 16 vCPUs (AMD EPYC, Intel Xeon)."]}